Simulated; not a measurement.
{"formula": "Cs2VCl3F", "space_group": "Immm", "property": "refractive index and optical absorption", "method": {"name": "r²SCAN+U+rVV10 by independent particles, moved to HSE06's gap, without excitons, local fields, phonons or spin–orbit coupling", "program": "dft", "known_error": "We have no test on magnets, and in our tests on 54 other crystals with direct gaps over 1.2 eV, it missed the refractive index measured below the gap by 3% on average."}, "notes": ["In a magnet one shift for all transitions is crude, and those within an ion's own shell, which colour many such crystals, are missing.", "The onsets share the error of HSE06's gap. In our tests on 44 magnetic insulators of 3d metals, HSE06 missed the measured gap, mostly an edge of absorption, by 0.7 eV on average, and was usually too wide.", "The remaining notes are on the crystal's structure and ground state.", "In our tests on five chlorides and bromides, the gap in r²SCAN with a U was up to 1.5 eV too narrow. We have tested no fluoride, whose gap may be several eV too narrow.", "r²SCAN+U+rVV10 can choose the wrong magnetic order, or give one to a crystal that really has none."], "structure": {"cell": {"a": 4.27, "b": 5.221, "c": 17.134}, "sites": [["Cs", "4i", 0, 0, 0.3511], ["V", "2a", 0, 0, 0], ["Cl", "2d", 0.5, 0, 0.5], ["Cl", "4i", 0, 0, 0.1472], ["F", "2b", 0, 0.5, 0.5]], "relaxed_in": "r²SCAN+U+rVV10 (U = 1 eV on V)", "starting_structure": "a calculated one from the Alexandria database"}, "values": {"refractive_index_at_long_wavelengths": 1.68, "electronic_permittivity": 2.83, "refractive_index_at_589_nm": 1.7, "refractive_index_at_589_nm_by_polarisation": {"along a": 1.67, "along b": 1.71, "along c": 1.72}, "birefringence_at_long_wavelengths": 0.048, "birefringence_at_589_nm": 0.053, "abbe_number": 50, "onset_of_direct_absorption_at_1_per_μm_eV": 5.07, "onset_above_band_gap_eV": 1.1, "onset_of_direct_absorption_at_10_per_μm_eV": 7.19, "direct_absorption_at_589_nm_per_μm": 0, "efficiency_of_an_ideal_solar_cell_0.5_μm_thick_by_direct_absorption_percent": 0.0}, "ground_state": {"method": "r²SCAN+U+rVV10", "program": "dft", "energy_above_hull_meV_per_atom": 62, "magnetic_order": "antiferromagnetic"}, "notes_on_the_results": {"notes": ["Every transition is moved up by 1.15 eV, which makes the least direct gap 3.98 eV, as in HSE06. That is also its band gap.", "The transition across r²SCAN+U+rVV10's least direct gap is forbidden or nearly so: its Kane energy 2|p|²/m is under 0.01 eV. No transition at that point up to 3.0 eV higher has a mean Kane energy of 1 eV.", "Direct absorption that is under 1 per μm, but can still matter in a thick piece, begins at the least direct gap of 3.98 eV.", "Some polarisation reaches 1 per μm at 4.98 eV, and at 5.40 eV all of them do, a spread of 0.42 eV. By axis, it is first reached at 5.38 eV along a, 5.22 eV along b and 4.98 eV along c.", "Up to 11 eV, the mean ε₂, smoothed by 0.1 eV, has peaks of 0.32 at 6.1 eV, 2.9 at 9.2 eV and 3.6 at 10.3 eV."]}, "run_times": {"this_property": ["HSE06 single point with band energies (14 atoms, 20 k-points, bands at 3 k-points, spin-polarised): 40 s on 16 vCPUs (Intel Xeon).", "r²SCAN+U+rVV10 single point with independent-particle optics (14 atoms, 144 k-points, 36-point k-mesh for the optics, 138 bands, k·p interpolation between the k-points, spin-polarised): 73 s on 16 vCPUs (Intel Xeon).", "r²SCAN+U+rVV10 single point with independent-particle optics (14 atoms, 144 k-points, 1 k-point for the optics, 40 empty bands, spin-polarised): 70 s on 16 vCPUs (Intel Xeon).", "Together these used 49 vCPU-minutes."]}}